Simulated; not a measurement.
{"formula": "LaAs2P3", "space_group": "P2_1/m", "property": "Seebeck coefficient against doping and temperature", "of": {"carriers": "electrons"}, "method": {"name": "Boltzmann equation at a constant relaxation time, on r²SCAN's bands with spin–orbit coupling", "program": "The DFT code and BoltzTraP2 26.3.1", "known_error": "In our tests on six undoped semimetals at 300 K, it had the wrong sign in four, and missed the measured coefficients by 9 to 177 μV/K. In later tests with the DFT code on ScAs and WSi₂, whose bands overlap by over 1 eV, it had the right signs, and missed their small coefficients by up to 7 μV/K. In our tests on 18 doped crystals with gaps under 1 eV in r²SCAN, it missed 76 measured coefficients by 24 μV/K in the median, and nine in ten by under 100. Our checks add no k-points between the lines that a note describes, so a value can occasionally be off by several times what they show, above all where many bands cross near an edge, as in a supercell."}, "notes": ["Each mass is that of one parabolic band with as many electrons and the same conductivity or Seebeck coefficient. Those are of the electrons alone, and count the undoped crystal's own among them.", "The values without an axis are for grains of all orientations side by side. In so low a symmetry the axes are the conductivity's principal ones, which are found anew at each doping and temperature.", "While one sign of carrier conducts, the coefficient depends on how the relaxation time changes with energy, and not on its length. The second set of values has scattering in proportion to the density of states, which in doped crystals missed measurements by more, nearly always falling short, and sometimes had the wrong sign. Among undoped semimetals it had the measured sign in CoSi, NbP, NbAs, TaAs and ScAs, but on r²SCAN's bands not in Fe₂VAl.", "Doping only moves the Fermi level in the static crystal's bands, which is crude at 10²¹ per cm³. Phonon drag and polarons are left out, and whether the crystal can be so doped or so heated isn't calculated."], "caution": "Some of these results are doubtful; see the notes after them.", "structure": {"cell": {"a": 4.967, "b": 9.854, "c": 5.771, "beta": 107.26}, "sites": [["La", "2e", 0.0807, 0.25, 0.3861], ["As", "4f", 0.2785, 0.5517, 0.3778], ["P", "2e", 0.2837, 0.25, 0.9325], ["P", "4f", 0.3841, 0.593, 0.0219]], "relaxed_in": "r²SCAN", "starting_structure": "a calculated one, made by putting other elements into a structure from the Materials Project or the Crystallography Open Database and relaxing it with the learned potential PET-OMat"}, "values": {"net_doping_per_cm3": [1e+18, 1e+19, 1e+20, 1e+21], "seebeck_coefficient_microvolt_per_K": {"300 K": [3, -7, -67, -29], "600 K": [-2, -8, -62, -60], "900 K": [-7, -11, -46, -86]}, "seebeck_coefficient_with_scattering_by_density_of_states_microvolt_per_K": {"300 K": [-34, -39, -55, 3], "600 K": [-23, -26, -45, -6], "900 K": [-6, -7, -22, -18]}, "seebeck_coefficient_by_axis_microvolt_per_K": {"best conducting": {"300 K": [94, -79, -86, -28], "600 K": [95, 90, -111, -61], "900 K": [83, 80, -108, -91]}, "second": {"300 K": [-73, 86, -23, -32], "600 K": [-82, -87, 21, -61], "900 K": [-84, -87, 43, -80]}, "third": {"300 K": [-45, -46, -71, -26], "600 K": [-74, -75, -88, -53], "900 K": [-92, -93, -100, -82]}}, "conductivity_over_relaxation_time_1e18_per_ohm_m_s": {"300 K": [4.8, 4.8, 6.5, 41], "600 K": [8.7, 8.7, 9.7, 39], "900 K": [13, 13, 14, 37]}, "conductivity_over_relaxation_time_by_axis_1e18_per_ohm_m_s": {"best conducting": {"300 K": [6.1, 6.3, 11, 66], "600 K": [12, 11, 15, 63], "900 K": [19, 18, 19, 61]}, "second": {"300 K": [6.0, 5.9, 5.0, 39], "600 K": [11, 11, 10, 36], "900 K": [17, 17, 17, 34]}, "third": {"300 K": [2.1, 2.2, 3.3, 17], "600 K": [3.5, 3.6, 4.4, 17], "900 K": [4.9, 5.0, 5.7, 16]}}, "undoped_seebeck_coefficient_microvolt_per_K": {"300 K": 4, "600 K": -1, "900 K": -7}, "undoped_seebeck_coefficient_with_scattering_by_density_of_states_microvolt_per_K": {"300 K": -33, "600 K": -23, "900 K": -6}, "undoped_seebeck_coefficient_by_axis_microvolt_per_K": {"best conducting": {"300 K": 94, "600 K": 96, "900 K": 84}, "second": {"300 K": -72, "600 K": -81, "900 K": -83}, "third": {"300 K": -45, "600 K": -74, "900 K": -92}}, "undoped_conductivity_over_relaxation_time_1e18_per_ohm_m_s": {"300 K": 4.8, "600 K": 8.7, "900 K": 13}, "undoped_conductivity_over_relaxation_time_by_axis_1e18_per_ohm_m_s": {"best conducting": {"300 K": 6.2, "600 K": 12, "900 K": 19}, "second": {"300 K": 6.0, "600 K": 11, "900 K": 17}, "third": {"300 K": 2.1, "600 K": 3.5, "900 K": 4.9}}, "undoped_carriers_of_each_sign_per_cm3": {"300 K": 4.4e+19, "600 K": 8.9e+19, "900 K": 1.5e+20}, "fermi_level_above_the_conduction_band_bottom_eV": {"300 K": [0.04, 0.04, 0.09, 0.34], "600 K": [0.05, 0.05, 0.09, 0.33], "900 K": [0.05, 0.05, 0.08, 0.3]}, "conductivity_mass_in_electron_masses": {"300 K": [0.51, 0.51, 0.52, 0.69], "600 K": [0.54, 0.54, 0.55, 0.73], "900 K": [0.6, 0.6, 0.61, 0.78]}, "seebeck_mass_in_electron_masses": {"300 K": [0.83, 0.83, 0.82, 0.97], "600 K": [0.89, 0.89, 0.9, 1.0], "900 K": [0.95, 0.96, 0.97, 1.1]}, "highest_power_factor_over_relaxation_time_1e10_W_per_m_K2_s": {"300 K": 6.0, "600 K": 16, "900 K": 27}, "doping_at_that_power_factor_per_cm3": {"300 K": 4e+20, "600 K": 5e+20, "900 K": 1e+21}, "seebeck_coefficient_at_that_power_factor_microvolt_per_K": {"300 K": -58, "600 K": -84, "900 K": -86}, "overlap_of_these_bands_eV": 0.08}, "ground_state": {"method": "r²SCAN", "program": "dft", "energy_above_hull_meV_per_atom": 11, "magnetic_order": "none"}, "notes_on_the_results": {"notes": ["The undoped crystal's own electrons and holes change the coefficient by 10 μV/K or more up to 10²⁰ per cm³ at 300 K, up to 10²⁰ at 600 K and up to 10²⁰ at 900 K, and the second set's often at heavier doping and lower temperature too. Those values, of which some even have their sign reversed, hang on the overlap, and on giving electrons and holes the same relaxation time. r²SCAN can close a real gap. HSE06 gives these bands a gap of 0.09 eV.", "The bands have an overlap of 0.08 eV, against an overlap of 0.09 eV without spin–orbit coupling. A narrow gap or an overlap can change much with the method, and these results with it. r²SCAN puts empty f bands too low and filled ones too high, so these results would be unreliable if the narrow f bands of La lay near a band edge, which this calculation doesn't tell.", "Within 0.3 eV of their bottom, the conduction bands have minima at a point near k = (0, 0.17, 0.5) (2 valleys), at Γ (one valley, 0.14 eV higher) and at the zone-boundary point k = (0, 0, 0.5) (one valley, 0.29 eV higher). Here k is in the reciprocal axes of the conventional cell. Valleys with a barrier of under 15 meV between them count as one. Where two bands cross, the interpolation can make the crossing look like a valley.", "The sums count the calculated bands' states within 1.2 eV of the band edges, with BoltzTraP2's limit on the Fermi function's argument (fd._FD_XMAX) set to 60. For the second set, our script finds the mean squared velocity at each energy in bins of 0.005 meV, on up to eight randomly shifted k-meshes.", "BoltzTraP2 interpolated the bands from 2,475 k-points that symmetry leaves distinct, and misses further points near the edges by about 1 meV. The crystal's lattice planes lie up to 9.9 Å apart, so each k-point near a band edge was put on a line of 16 across the zone, at right angles to those planes. As a check, the sums were repeated with lines of half as many, and with a Fourier series that is smoother from one line to the next, and on a coarser mesh of the interpolated bands, each time with other random shifts. That changes the given tables of Seebeck coefficients and conductivities by 3% or less, with a coefficient's size taken as at least 86 μV/K and at most 500.", "If the real crystal has a gap, even HSE06 may leave it too narrow or closed, since the structure was relaxed without one, which can move the bonds that set it.", "The undoped values hang on the overlap, and the coefficient above all on the assumption that electrons and holes have the same relaxation time. At 300 K the two sets disagree even in its sign, so the bands alone don't settle it.", "The highest power factor is sought among the dopings of 10¹⁷ to 10²¹ per cm³ that give the coefficient the carriers' own sign, and leave the Fermi level within 0.5 eV of the overlap. At 900 K it is still rising at one of those limits. At 300, 600 and 900 K its coefficient is under 100 μV/K in size, so the carriers' own conduction of heat would leave a poor thermoelectric.", "The remaining notes are on the crystal's structure and ground state.", "The ground state's bands, in r²SCAN, touch or overlap only slightly, and that functional can close a real gap."]}, "run_times": {"this_property": ["r²SCAN+SOC single point with band energies, 3 runs (12 atoms, 210 k-points): from 41 s (bands at 54 k-points) to 2.1 min (bands at 260 k-points) on 16 vCPUs (AMD EPYC), summing to 4.2 min.", "r²SCAN+SOC single point with band energies, 8 runs (12 atoms, 210 k-points): from 89 s to 4.8 min (both of those: bands at 248 k-points) on 16 vCPUs (Intel Xeon), summing to 24 min.", "BoltzTraP2, band interpolation and Boltzmann transport, 4 runs (12 atoms, 7 bands): from 11 s (1,290 irreducible k-points) to 46 s (2,475 irreducible k-points) on 4 vCPUs, summing to 2.2 min.", "BoltzTraP2, band interpolation and search for valleys (12 atoms, 7 bands, 499 irreducible k-points): 3 s on 4 vCPUs (Intel Xeon).", "Together these used 7.6 vCPU-hours."]}}